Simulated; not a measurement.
{"formula": "YbHg3", "space_group": "P6_3/mmc", "property": "Raman spectrum", "method": {"name": "harmonic modes at Γ, from force constants by perturbation theory in r²SCAN", "program": "The DFT code, with our own scripts for the modes and their symmetries", "known_error": "In our tests on 8 metals, half of 23 measured Raman lines were met within 2.1%, but three were 13 to 15% off."}, "notes": ["The lines' areas aren't calculated.", "The k-points can move a metal's low modes far: in our tests a denser mesh raised one by half in one metal, and made a large imaginary one real in another.", "The values leave out spin–orbit coupling.", "The remaining notes are on the crystal's structure and ground state.", "r²SCAN binds trivalent Yb too weakly, by about 0.6 eV for each Yb atom beyond its usual error, and divalent YbCl₂ by 0.4, in our tests against measurement. It also puts Yb's filled 4f levels too high, which narrows the gap of a compound of divalent Yb or closes it."], "caution": "Some of these results are doubtful; see the notes after them.", "structure": {"cell": {"a": 6.622, "c": 5.043}, "sites": [["Yb", "2c", "1/3", "2/3", 0.25], ["Hg", "6h", 0.8358, 0.6716, 0.25]], "relaxed_in": "r²SCAN", "starting_structure": "a calculated one from the Materials Project"}, "values": {"lines_allowed_by_symmetry": 5, "strongest_line_cm-1": null, "strongest_line_percent_of_area": null, "strongest_line_efficiency_1e-9_per_cm_per_sr": null, "total_efficiency_1e-9_per_cm_per_sr": null, "lines": [{"frequency_cm-1": 19, "symmetry": "E2g", "kinetic_energy_and_motion": "Hg 64%, Yb 36%"}, {"frequency_cm-1": 43, "symmetry": "E2g", "kinetic_energy_and_motion": "Hg 85%"}, {"frequency_cm-1": 53, "symmetry": "E1g", "kinetic_energy_and_motion": "Hg 100%"}, {"frequency_cm-1": 80, "symmetry": "A1g", "kinetic_energy_and_motion": "Hg 100%"}, {"frequency_cm-1": 88, "symmetry": "E2g", "kinetic_energy_and_motion": "Hg 51%, Yb 49%"}], "optical_modes_by_where_symmetry_allows_them": {"Raman": "A1g + E1g + 3E2g", "infrared": "A2u + 2E1u", "neither Raman nor infrared": "A2g + 2B1g + B1u + B2u + E2u"}}, "ground_state": {"method": "r²SCAN", "program": "dft", "energy_above_hull_meV_per_atom": 0, "magnetic_order": "none"}, "notes_on_the_results": {"notes": ["In r²SCAN the crystal has no gap, so any laser would be in resonance.", "The lowest frequency is too near zero to tell whether the crystal would distort, since for such a vibration a real one under 20 cm⁻¹ can't be told from an imaginary one.", "A separate calculation of its harmonic spectrum, by frozen waves, found no imaginary mode at its own wavevectors.", "The remaining notes are on the crystal's structure and ground state.", "Spin–orbit coupling takes the ground state's density of states at the Fermi level from 0.54 to 0.83 per eV per atom. So large a change may come from a sharp peak, and is then unreliable."]}, "run_times": {"this_property": ["r²SCAN DFPT Γ-point phonons with their ground state (8 atoms, 640 k-points): 14 min on 16 vCPUs (Intel Xeon)."]}}